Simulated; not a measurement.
{"property": "hyperfine couplings of a paramagnetic defect, as ESR and ENDOR would see them", "host": "zinc-blende GaP", "formula": "GaP", "defect": "an interstitial H", "symbol": "H_i", "charge": 0, "spin_S": "1/2", "method": "Every coupling is calculated by DFT, and not measured, in the plane-wave PAW program VASP 6.6.1 (a patched build), with the tensors as in Szász, Hornos, Marsman and Gali (Phys. Rev. B 88, 075202). Each is under its method's name: the screened hybrid HSE06; DD-PBE0, an unscreened hybrid with a share of 1/ε∞ = 0.107 of exact exchange (with ε∞ from r²SCAN in our DFT code); the meta-GGA r²SCAN; or the GGA PBEsol. With less exact exchange a trapped carrier tends to spread further. The cell has 216 sites, on r²SCAN's lattice from our DFT code, with one mean-value k-point, a cutoff of 400 eV and the PAW files Ga_GW, H and P_GW. The starting structure and the spin came from an earlier search over sites, shapes and spins, in r²SCAN and HSE06 in our DFT code. HSE06 relaxed it at that spin, aiming at forces under 0.05 eV/Å. Each method was then made self-consistent at that one structure and spin, from HSE06's orbitals. To show the one k-point's error, which is probably smaller in the hybrids, PBEsol was also run on a 2×2×2 Monkhorst–Pack mesh. It leaves out the frozen core's polarisation at Ga and P. No quadrupole coupling is given for Ga, as the field gradient there depends too much on the PAW file or on spin–orbit coupling. The calculation is scalar-relativistic, with no spin–orbit coupling, and so has no g shift and no orbital term. It has no vibrations either. Nuclear spins, moments and abundances are from EasySpin's table, after Stone (IAEA INDC(NDS)-0658 and 0650).", "lab_check": "For nuclei other than transition-metal guests' own, the method passed its check against 73 measured couplings of 45 centres: HSE06's median error in a coupling's size was 7%, with 65 within 30%. DD-PBE0's was 7%, r²SCAN's 10% and PBEsol's 19%. HSE06's median error in 16 measured quadrupole couplings' sizes was 8%, and 58 of 71 centres had the point group of their source's model. Signs weren't checked, and many of the measured values were read from abstracts or from others' tables. Another 8 measured centres have no finished calculation.", "known_error": "In tests in HSE06 on a few centres, the largest coupling of the atom with the most spin changed by up to 7% in a cell twice as large (5 centres, in SiC, AlN, Si₃N₄ and HfO₂), by up to 3% with a higher cutoff and finer grids (9 centres), and by under 1% when relaxed further (10). In the first two of those tests, weaker couplings changed by up to 11% and 6%. All of those were at the Γ point. For five more centres in smaller cells of InGaZnO₄, In₂O₃ and ZnO, three of them at a mean-value point, the higher cutoff and finer grids changed none by over 4%. In narrower gaps the spin reaches further, and the errors are larger: for Se⁺ in Si, in PBEsol, 512 sites on a mesh changed the nearest Si's coupling by about 20%, and a weaker one by over a factor of two. Each PAW file was tested on a few small radicals or free ions, against all-electron X2C in PySCF in the same functional, with the coupling's operator by our own code. Each isotope below has VASP's error in a for the worst test with s-like spin, and for the worst with pure p or d spin, whose a comes from polarisation alone, where there was such a test. Those errors are percentages of the all-electron HSE06 value, and a positive one lies on the side away from zero. With p or d spin, much of r²SCAN's and PBEsol's difference from HSE06 in a is this error in the core's treatment, so b and the atoms' spins compare the functionals more fairly. The field gradients weren't tested in that way. Quadrupole couplings of B, Zn, Ga, Ge and In may be somewhat off. Searching 61 defects again, with three times the random moves, found a lower state at 7 of their 183 stable charges (4%).", "definitions": "Couplings are for H = S·A·I, with the state's whole spin S, and include the sign of the isotope's magnetic moment. The isotropic part a is the contact term. The axial part b is half of the dipolar principal value of largest size, so an axial tensor has a + 2b along its axis and a − b across it. At g = 2, 28.0 MHz splits a line by 1 mT. Vzz is the electric field gradient's principal value of largest size, and η is |Vxx − Vyy|/|Vzz|. In the methods other than HSE06, b and Vzz are from the principal values whose axes lie nearest to HSE06's. An atom's spin is the net spin, in electrons, of all the space that is nearer to it than to any other atom, so a vacancy's is shared among its neighbours. The parts by angular momentum are those within its PAW sphere, which misses much of a diffuse orbital and can take in some of a neighbour's. Places are in Å from the defect's middle. They and the axes are in the Cartesian frame of the primitive cell below. A small v is a vacancy.", "notes": ["In the search this charge was never the lowest, at any Fermi level in the gap, so it would be seen only out of equilibrium, as after light or irradiation."], "structure_in_HSE06": {"in_words": "One H lies between the sites, with 1 P at 1.50 Å.", "atoms_as_element_x_y_z_spin": ["H 0.00 0.00 0.00 0.20", "P 0.88 0.87 -0.86 0.08", "Ga -0.36 -0.37 -2.47 0.03", "Ga -0.36 2.48 0.37 0.03", "Ga 2.49 -0.37 0.37 0.03", "P -1.69 -1.71 -1.05 0.01", "P -1.69 1.05 1.71 0.01", "P 1.07 -1.70 1.71 0.01", "Ga -3.03 -0.32 0.33 0.00", "Ga -0.31 -3.04 0.33 0.00", "Ga -0.31 -0.32 3.05 0.00", "Ga 2.40 2.38 -2.38 0.27"]}, "spin_on_all_atoms_by_element": {"HSE06": {"Ga": 0.47, "H": 0.2, "P": 0.33}, "DD-PBE0": {"Ga": 0.46, "H": 0.19, "P": 0.35}, "r²SCAN": {"Ga": 0.46, "H": 0.2, "P": 0.34}, "PBEsol": {"Ga": 0.45, "H": 0.18, "P": 0.38}, "PBEsol on the mesh": {"Ga": 0.45, "H": 0.18, "P": 0.37}}, "isotopes": {"¹H": {"I": "1/2", "γ/2π_MHz/T": 42.577, "natural_abundance_percent": 99.9885, "tests_on_radicals": {"with s-like spin": {"all_electron_a_in_HSE06_MHz": 1440, "VASP's_error_percent": {"HSE06": 0, "r²SCAN": 1, "PBEsol": 0}}}}, "⁶⁹Ga": {"I": "3/2", "γ/2π_MHz/T": 10.248, "Q_barn": 0.171, "natural_abundance_percent": 60.108, "tests_on_radicals": {"with s-like spin": {"all_electron_a_in_HSE06_MHz": 1783, "VASP's_error_percent": {"HSE06": 1, "r²SCAN": -4, "PBEsol": 1}}, "with pure p spin": {"all_electron_a_in_HSE06_MHz": -310, "VASP's_error_percent": {"HSE06": 6, "r²SCAN": 39, "PBEsol": 2}}, "VASP's_error_in_b_in_HSE06_percent": 3}}, "³¹P": {"I": "1/2", "γ/2π_MHz/T": 17.251, "natural_abundance_percent": 100.0, "tests_on_radicals": {"with s-like spin": {"all_electron_a_in_HSE06_MHz": 1159, "VASP's_error_percent": {"HSE06": 2, "r²SCAN": -4, "PBEsol": 3}}, "with pure p spin": {"all_electron_a_in_HSE06_MHz": 131, "VASP's_error_percent": {"HSE06": 14, "r²SCAN": -21, "PBEsol": 31}}, "VASP's_error_in_b_in_HSE06_percent": -1}}}, "about_the_shells": "No symmetry was imposed on the runs. The approximate point group has those of the crystal's operations that keep the nearby atoms within 0.07 Å (0.2 Å in a flexible network, if its bonds match), and the main spins and their couplings within 15%, in HSE06 or on a mesh if one was run. Spins and tensors are averaged over it, since the supercell and its k-point often have less symmetry than the defect. Where they split like nuclei by more than that, the group found is too low. A shell is the nuclei of one element that lie about as far from the defect's middle and whose principal values match within about 5% of the largest, by symmetry or by chance. Its values are their mean, and its place, neighbours and axis are those of one of them. Only the defect's own atoms, those with the most spin and the most strongly coupled are given, and none that lies nearly as close to the defect's image in the next cell. The values are for one frozen structure, whose spin can be gathered on fewer atoms than ESR finds. A real centre that hops or tunnels between like distortions shows their average, and one on another of the host's sites may differ.", "approximate_point_group": "C3v", "shells": [{"nucleus": "¹H", "count": 1, "role": "the defect's own", "place_Å": "0.00 0.00 0.00", "from_the_nearest_atom_with_the_most_spin_Å": 4.13, "neighbours": "1 P at 1.50 Å", "spin_on_each_atom": {"HSE06": 0.201, "DD-PBE0": 0.191, "r²SCAN": 0.199, "PBEsol": 0.176, "PBEsol on the mesh": 0.176}, "spin_in_its_sphere_in_HSE06": {"s": 0.104, "p": -0.001}, "isotropic_a_MHz": {"HSE06": 408, "DD-PBE0": 381, "r²SCAN": 428, "PBEsol": 331, "PBEsol on the mesh": 334}, "axial_b_MHz": {"HSE06": 0.65, "DD-PBE0": 0.89, "r²SCAN": 0.94, "PBEsol": 1.3, "PBEsol on the mesh": 1.36}, "principal_values_in_HSE06_MHz": [410, 408, 408]}, {"nucleus": "⁶⁹Ga", "count": 1, "role": "the one with the most spin in HSE06", "place_Å": "2.40 2.38 -2.38", "neighbours": "4 P at 2.37 to 2.63 Å", "spin_on_each_atom": {"HSE06": 0.271, "DD-PBE0": 0.254, "r²SCAN": 0.261, "PBEsol": 0.232, "PBEsol on the mesh": 0.231}, "spin_in_its_sphere_in_HSE06": {"s": 0.091, "p": 0.16, "d": 0.002}, "isotropic_a_MHz": {"HSE06": 1413, "DD-PBE0": 1341, "r²SCAN": 1342, "PBEsol": 1244, "PBEsol on the mesh": 1248}, "axial_b_MHz": {"HSE06": 66.0, "DD-PBE0": 61.6, "r²SCAN": 65.4, "PBEsol": 54.9, "PBEsol on the mesh": 54.4}, "principal_values_in_HSE06_MHz": [1545, 1347, 1347], "axis_of_b_in_HSE06": "-0.58 -0.58 0.58"}, {"nucleus": "⁶⁹Ga", "count": 3, "place_Å": "-0.36 -0.37 -2.47", "from_the_nearest_atom_with_the_most_spin_Å": 3.9, "neighbours": "4 P at 2.35 to 2.38 Å and 1 H at 2.53 Å", "spin_on_each_atom": {"HSE06": 0.033, "DD-PBE0": 0.031, "r²SCAN": 0.033, "PBEsol": 0.029, "PBEsol on the mesh": 0.031}, "spin_in_its_sphere_in_HSE06": {"s": 0.015, "p": 0.019, "d": 0.002}, "isotropic_a_MHz": {"HSE06": 241, "DD-PBE0": 238, "r²SCAN": 239, "PBEsol": 229, "PBEsol on the mesh": 240}, "axial_b_MHz": {"HSE06": 8.33, "DD-PBE0": 7.7, "r²SCAN": 8.47, "PBEsol": 6.72, "PBEsol on the mesh": 6.97}, "principal_values_in_HSE06_MHz": [258, 233, 233], "axis_of_b_in_HSE06": "0.46 0.46 0.76"}, {"nucleus": "³¹P", "count": 1, "place_Å": "0.88 0.87 -0.86", "from_the_nearest_atom_with_the_most_spin_Å": 2.63, "neighbours": "1 H at 1.50 Å and 4 Ga at 2.38 to 2.63 Å", "spin_on_each_atom": {"HSE06": 0.083, "DD-PBE0": 0.087, "r²SCAN": 0.076, "PBEsol": 0.09, "PBEsol on the mesh": 0.088}, "spin_in_its_sphere_in_HSE06": {"s": 0.005, "p": -0.028, "d": 0.046}, "isotropic_a_MHz": {"HSE06": 136, "DD-PBE0": 153, "r²SCAN": 143, "PBEsol": 172, "PBEsol on the mesh": 156}, "axial_b_MHz": {"HSE06": -16.1, "DD-PBE0": -11.7, "r²SCAN": -16.3, "PBEsol": -6.65, "PBEsol on the mesh": -6.58}, "principal_values_in_HSE06_MHz": [152, 152, 103], "axis_of_b_in_HSE06": "-0.58 -0.58 0.58"}, {"nucleus": "³¹P", "count": 3, "place_Å": "1.04 3.75 -3.75", "from_the_nearest_atom_with_the_most_spin_Å": 2.37, "neighbours": "4 Ga at 2.36 to 2.37 Å", "spin_on_each_atom": {"HSE06": 0.041, "DD-PBE0": 0.042, "r²SCAN": 0.042, "PBEsol": 0.042, "PBEsol on the mesh": 0.041}, "spin_in_its_sphere_in_HSE06": {"s": 0.004, "p": 0.016, "d": 0.002}, "isotropic_a_MHz": {"HSE06": 75.5, "DD-PBE0": 72.2, "r²SCAN": 79.2, "PBEsol": 68.3, "PBEsol on the mesh": 69.3}, "axial_b_MHz": {"HSE06": 11.4, "DD-PBE0": 11.7, "r²SCAN": 11.5, "PBEsol": 11.4, "PBEsol on the mesh": 11.3}, "principal_values_in_HSE06_MHz": [98.2, 65.1, 63.1], "axis_of_b_in_HSE06": "0.37 -0.66 0.66"}, {"nucleus": "⁶⁹Ga", "count": 3, "place_Å": "5.13 5.12 -2.39", "from_the_nearest_atom_with_the_most_spin_Å": 3.87, "neighbours": "4 P at 2.36 Å", "spin_on_each_atom": {"HSE06": 0.015, "DD-PBE0": 0.015, "r²SCAN": 0.014, "PBEsol": 0.015, "PBEsol on the mesh": 0.015}, "spin_in_its_sphere_in_HSE06": {"s": 0.004, "p": 0.007, "d": 0.003}, "isotropic_a_MHz": {"HSE06": 60.5, "DD-PBE0": 61.5, "r²SCAN": 60.3, "PBEsol": 61.9, "PBEsol on the mesh": 61.0}, "axial_b_MHz": {"HSE06": 3.52, "DD-PBE0": 3.47, "r²SCAN": 3.66, "PBEsol": 3.33, "PBEsol on the mesh": 3.27}, "principal_values_in_HSE06_MHz": [67.5, 57.5, 56.3], "axis_of_b_in_HSE06": "-0.42 -0.42 0.80"}, {"nucleus": "³¹P", "count": 3, "place_Å": "6.50 1.04 -6.48", "from_the_nearest_atom_with_the_most_spin_Å": 5.96, "neighbours": "4 Ga at 2.36 Å", "spin_on_each_atom": {"HSE06": 0.011, "DD-PBE0": 0.012, "r²SCAN": 0.013, "PBEsol": 0.013, "PBEsol on the mesh": 0.013}, "spin_in_its_sphere_in_HSE06": {"s": 0.001, "p": 0.005}, "isotropic_a_MHz": {"HSE06": 28.1, "DD-PBE0": 28.9, "r²SCAN": 31.3, "PBEsol": 32.3, "PBEsol on the mesh": 32.1}, "axial_b_MHz": {"HSE06": 3.61, "DD-PBE0": 3.86, "r²SCAN": 3.91, "PBEsol": 4.04, "PBEsol on the mesh": 3.98}, "principal_values_in_HSE06_MHz": [35.3, 24.7, 24.2], "axis_of_b_in_HSE06": "-0.61 0.52 0.61"}, {"nucleus": "³¹P", "count": 6, "place_Å": "1.06 3.79 1.71", "from_the_nearest_atom_with_the_most_spin_Å": 4.52, "neighbours": "4 Ga at 2.35 to 2.36 Å", "spin_on_each_atom": {"HSE06": 0.006, "DD-PBE0": 0.007, "r²SCAN": 0.007, "PBEsol": 0.007, "PBEsol on the mesh": 0.007}, "spin_in_its_sphere_in_HSE06": {"s": 0.001, "p": 0.002}, "isotropic_a_MHz": {"HSE06": 12.1, "DD-PBE0": 12.1, "r²SCAN": 12.9, "PBEsol": 12.1, "PBEsol on the mesh": 13.1}, "axial_b_MHz": {"HSE06": 2.07, "DD-PBE0": 2.14, "r²SCAN": 2.1, "PBEsol": 2.07, "PBEsol on the mesh": 2.07}, "principal_values_in_HSE06_MHz": [16.3, 10.2, 9.9], "axis_of_b_in_HSE06": "0.36 0.51 0.78"}], "agreement_between_methods": {"about": "Each is against HSE06. The overlap is 1 − Σ|s − s′|/Σ(|s| + |s′|) over all atoms, and is 1 where their spins are the same. The counts and the mean are over the shells above that have a principal value of 5 MHz or more in HSE06, and the mean is of the changes' sizes, in the principal value whose axis lies nearest to that of HSE06's largest.", "DD-PBE0": {"overlap_of_the_atoms'_spins": 0.97, "shells_with_the_same_sign_of_a": "8 of 8", "same_strongest_shell": true, "mean_change_in_the_largest_principal_value_percent": 4}, "r²SCAN": {"overlap_of_the_atoms'_spins": 0.98, "shells_with_the_same_sign_of_a": "8 of 8", "same_strongest_shell": true, "mean_change_in_the_largest_principal_value_percent": 4}, "PBEsol": {"overlap_of_the_atoms'_spins": 0.93, "shells_with_the_same_sign_of_a": "8 of 8", "same_strongest_shell": true, "mean_change_in_the_largest_principal_value_percent": 10}}, "host_crystal": {"space_group": "F-43m", "primitive_cell_Å": ["2.7260 -2.7260 0.0000", "-2.7260 0.0000 -2.7260", "2.7260 2.7260 0.0000"], "supercell_matrix": [[-3, -6, -3], [-3, 0, 3], [-3, 0, -3]], "nearest_image_Å": 16.4}, "run_times": ["a rough start in PBEsol or PBEsol+U, an HSE06 relaxation, and the couplings in HSE06 and then in the three other methods, and in PBEsol on a mesh, in VASP (217 atoms): 5,952 s on 32 vCPUs (AMD EPYC)."]}